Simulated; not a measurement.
{"material": "Au₅Sn on SiGe(001)", "family": "metallic compounds on silicon and germanium", "design": {"semiconductor": "SiGe", "face": "(001)", "contact": "Au5Sn"}, "name": "Au₅Sn on SiGe(001)", "semiconductor": "SiGe", "semiconductor_face": "(001)", "contact": "Au5Sn", "contact_structure": "relaxed from COD 1510571", "contact_space_group": "R32", "spin": "none, so any magnetic order is left out", "terminating_element": null, "segregated_element": null, "method": "Periodic cells of alternating semiconductor and contact, each with two interfaces and its own orientation of the contact, which takes the strain. The learned potential PET-MAD chose each cell's endings and arrangement. Our DFT code then relaxed all but the semiconductor's middle in r²SCAN (PAW, 480 eV). A barrier joins r²SCAN's Fermi level to the bulk's HSE06 band edges through the electrostatic potential in that middle, with spin–orbit coupling in the valence edge. It and the interface energy are means of the cell's two interfaces. The interface energy is against the bulk semiconductor and the strained contact, whose strain energy is the learned potential's, at the chemical potentials given, which are in the middle of any range that is left free, and against the pure element for any added atoms. That with no reservoir has each cell at the potentials that favour it least, of those that the two crystals allow. A relaxation has settled once its forces are under 0.12 eV/Å and the next step promises under 0.03 eV, or once they are under 0.35 eV/Å and two steps have gained under 0.03 eV.", "check_against_measurements": {"summary": "This method failed its comparison with measurements on such contacts. Against published barriers of 12 compound contacts on Si and Ge, half of them sputtered nitrides and most with one reading, it was 0.30 eV off (root mean square). The difference between two contacts was 0.36 eV off, which is worse than the 0.26 eV of predicting none, and had the right sign in only 7 of 18 pairs that differ by 0.2 eV or more. Three of the nitrides, including the worst miss, had an amorphous layer at the interface, which the calculation lacks, but it fails without them too. SiGe and interface energies are unchecked. So these values are this method's, and aren't known to be a real contact's.", "properties": {}}, "notes": ["every interface is clean and at 0 K; the search lets the outer 3 to 4 Å of each crystal mix, which for a reactive metal can take up most or all of the contact, as that may be only 11 Å thick", "the search is short and can miss the lowest arrangement, and the barriers have no image lowering or band bending", "the k-mesh is shifted to leave out the zone's centre, so states at a band's very edge aren't sampled; a negative barrier means that the Fermi level lies in the band, and its size is rough", "VASP supplied the band edges' small steps from the k-mesh to the true extrema, and the spin–orbit shift", "SiGe is an ordered crystal, which stands for the alloy with equal parts"], "caution": "Some of these results are doubtful; see the notes after them.", "electron_barrier_eV": 0.86, "hole_barrier_eV": 0.18, "hse06_band_gap_eV": 1.03, "interface_energy_J_per_m2": 0.27, "interface_energy_with_no_reservoir_J_per_m2": 0.28, "values_are": "means over the cells", "cells_without_a_result": 0, "barrier_standard_error_eV": 0.07, "barrier_standard_error_is": "from the 0.14 eV by which such a contact's cells usually scatter", "chemical_potentials_against_the_elements_eV": {"Si": 0.01, "Ge": 0.01, "Au": -0.01, "Sn": -0.12}, "cells": [{"contact_face": "(11-23)", "contact_strains_percent": [0.4, -5.7], "area_angstrom2": 46.1, "formula": "Au27Ge27Si29Sn6", "electron_barrier_eV": 0.83, "hole_barrier_eV": 0.2, "interface_energy_J_per_m2": 0.2, "k_mesh": [6, 4, 1], "largest_force_eV_per_angstrom": 0.07, "relaxation_settled": true, "thickest_mixed_layer_angstrom": 0.0, "contact_atoms": 33, "contact_atoms_over_3.6_angstrom_from_the_semiconductors": 22, "structure_from_the_learned_potential": {"lattice_angstrom": [[-3.921, 3.921, 0.0], [-3.921, -7.841, 0.0], [3.285, 2.794, 40.338]], "species": ["Au", "Sn", "Au", "Sn", "Au", "Au", "Au", "Au", "Au", "Au", "Au", "Si", "Si", "Si", "Ge", "Ge", "Ge", "Si", "Si", "Si", "Ge", "Ge", "Ge", "Si", "Si", "Si", "Ge", "Ge", "Ge", "Si", "Si", "Si", "Ge", "Ge", "Ge", "Si", "Si", "Si", "Ge", "Ge", "Ge", "Si", "Si", "Si", "Ge", "Ge", "Ge", "Si", "Si", "Si", "Ge", "Ge", "Ge", "Si", "Si", "Si", "Ge", "Ge", "Ge", "Si", "Si", "Si", "Ge", "Ge", "Ge", "Si", "Si", "Sn", "Au", "Au", "Au", "Au", "Au", "Sn", "Au", "Au", "Au", "Au", "Sn", "Au", "Au", "Au", "Au", "Au", "Sn", "Au", "Au", "Au", "Au"], "cartesian_positions_angstrom": [[-1.918, -2.018, -16.232], [-2.111, 1.423, -16.221], [-4.841, -3.596, -16.17], [-6.011, -0.858, -15.97], [-3.718, 3.763, -15.764], [-3.88, -1.686, -14.328], [-4.0, 1.412, -14.168], [-4.079, -5.666, -14.213], [-5.969, -3.692, -13.359], [-1.767, -0.153, -13.282], [-5.978, -0.184, -13.03], [-3.804, 0.034, -11.937], [-4.103, -3.962, -11.836], [-7.769, -3.893, -11.773], [-3.934, -1.944, -10.489], [-3.862, 1.946, -10.426], [-3.966, -5.87, -10.362], [-1.958, -1.968, -9.091], [-5.874, -1.924, -9.049], [-1.972, 1.948, -8.967], [-1.958, -3.9, -7.646], [-1.963, -0.035, -7.63], [-5.881, -3.894, -7.636], [-3.919, -3.914, -6.248], [-3.924, -0.004, -6.244], [-3.922, -7.84, -6.242], [-3.921, -1.96, -4.852], [-3.921, 1.96, -4.852], [-3.921, -5.881, -4.852], [-5.881, -1.96, -3.465], [-1.96, -1.96, -3.465], [-1.96, 1.96, -3.465], [-1.96, -3.921, -2.079], [-1.96, 0.0, -2.079], [-5.881, -3.921, -2.079], [-3.921, -3.921, -0.693], [-3.921, 0.0, -0.693], [-3.921, -7.841, -0.693], [-3.921, -1.96, 0.693], [-3.921, 1.96, 0.693], [-3.921, -5.881, 0.693], [-5.881, -1.96, 2.079], [-1.96, -1.96, 2.079], [-5.881, -5.881, 2.079], [-1.96, -3.921, 3.465], [-1.96, 0.0, 3.465], [-5.881, -3.921, 3.465], [-3.921, -3.921, 4.852], [-3.921, 0.0, 4.852], [-3.921, -7.841, 4.852], [-3.92, -1.96, 6.249], [-3.921, 1.958, 6.241], [-3.921, -5.883, 6.243], [-1.962, 1.953, 7.634], [-1.956, -1.959, 7.639], [-5.886, -1.969, 7.641], [-1.969, -3.922, 9.026], [-5.887, -3.937, 9.034], [-1.947, -0.001, 9.038], [-3.922, -0.01, 10.412], [-3.931, -3.924, 10.432], [-7.833, -3.927, 10.456], [-3.973, 1.927, 11.806], [-3.952, -1.958, 11.826], [-3.83, -5.874, 11.821], [-1.991, -2.057, 13.169], [-5.868, -1.876, 13.282], [-1.936, 1.944, 13.506], [-2.061, -3.867, 14.713], [-1.878, -0.394, 14.832], [-5.967, -3.612, 14.898], [-5.483, -6.061, 16.501], [-6.54, -1.639, 16.79], [-3.913, 0.15, 16.875], [-3.742, 3.449, 17.071], [-2.211, -2.142, 17.022], [-4.553, -3.588, 17.357], [-1.789, -0.024, 19.058], [-6.969, -2.767, 19.389], [-4.348, -1.404, 19.226], [-2.783, -3.789, 19.539], [-4.13, 1.563, 19.487], [-5.416, -5.094, 19.67], [-4.94, -3.03, 21.704], [-2.344, -1.72, 21.52], [-3.672, 3.49, 21.756], [-2.259, 1.068, 21.838], [-3.632, -5.425, 22.116], [-4.866, -0.237, 21.871]]}, "structure_relaxed_in_r2scan": {"lattice_angstrom": [[-3.921, 3.921, 0.0], [-3.921, -7.841, 0.0], [3.311, 2.647, 40.286]], "species": ["Au", "Sn", "Au", "Sn", "Au", "Au", "Au", "Au", "Au", "Au", "Au", "Si", "Si", "Si", "Ge", "Ge", "Ge", "Si", "Si", "Si", "Ge", "Ge", "Ge", "Si", "Si", "Si", "Ge", "Ge", "Ge", "Si", "Si", "Si", "Ge", "Ge", "Ge", "Si", "Si", "Si", "Ge", "Ge", "Ge", "Si", "Si", "Si", "Ge", "Ge", "Ge", "Si", "Si", "Si", "Ge", "Ge", "Ge", "Si", "Si", "Si", "Ge", "Ge", "Ge", "Si", "Si", "Si", "Ge", "Ge", "Ge", "Si", "Si", "Sn", "Au", "Au", "Au", "Au", "Au", "Sn", "Au", "Au", "Au", "Au", "Sn", "Au", "Au", "Au", "Au", "Au", "Sn", "Au", "Au", "Au", "Au"], "cartesian_positions_angstrom": [[-1.886, -2.032, -16.279], [-2.105, 1.49, -16.16], [-4.941, -3.54, -16.16], [-5.998, -0.839, -15.977], [-3.779, 3.729, -15.61], [-3.855, -1.71, -14.361], [-4.022, 1.32, -14.193], [-4.066, -5.632, -14.235], [-5.951, -3.654, -13.281], [-1.772, -0.121, -13.235], [-5.971, -0.209, -13.001], [-3.801, 0.029, -11.888], [-4.087, -3.981, -11.798], [-7.769, -3.902, -11.741], [-3.928, -1.954, -10.479], [-3.856, 1.945, -10.413], [-3.964, -5.885, -10.348], [-1.953, -1.978, -9.073], [-5.872, -1.934, -9.036], [-1.965, 1.939, -8.951], [-1.956, -3.911, -7.64], [-1.961, -0.04, -7.624], [-5.878, -3.9, -7.632], [-3.917, -3.917, -6.244], [-3.922, -0.005, -6.241], [-3.917, -7.843, -6.241], [-3.921, -1.96, -4.852], [-3.921, 1.96, -4.852], [-3.921, -5.881, -4.852], [-5.881, -1.96, -3.465], [-1.96, -1.96, -3.465], [-1.96, 1.96, -3.465], [-1.96, -3.921, -2.079], [-1.96, 0.0, -2.079], [-5.881, -3.921, -2.079], [-3.921, -3.921, -0.693], [-3.921, 0.0, -0.693], [-3.921, -7.841, -0.693], [-3.921, -1.96, 0.693], [-3.921, 1.96, 0.693], [-3.921, -5.881, 0.693], [-5.881, -1.96, 2.079], [-1.96, -1.96, 2.079], [-5.881, -5.881, 2.079], [-1.96, -3.921, 3.465], [-1.96, 0.0, 3.465], [-5.881, -3.921, 3.465], [-3.921, -3.921, 4.852], [-3.921, 0.0, 4.852], [-3.921, -7.841, 4.852], [-3.919, -1.957, 6.248], [-3.917, 1.961, 6.241], [-3.917, -5.882, 6.242], [-1.956, 1.961, 7.63], [-1.953, -1.952, 7.635], [-5.882, -1.958, 7.641], [-1.965, -3.909, 9.026], [-5.874, -3.927, 9.027], [-1.945, 0.01, 9.031], [-3.917, 0.0, 10.401], [-3.923, -3.904, 10.431], [-7.823, -3.911, 10.431], [-3.974, 1.952, 11.783], [-3.943, -1.934, 11.82], [-3.804, -5.863, 11.804], [-1.982, -2.023, 13.14], [-5.847, -1.873, 13.258], [-1.925, 1.946, 13.434], [-2.054, -3.84, 14.673], [-1.877, -0.361, 14.811], [-5.947, -3.635, 14.849], [-5.517, -6.042, 16.502], [-6.563, -1.624, 16.718], [-3.934, 0.096, 16.839], [-3.739, 3.5, 17.052], [-2.181, -2.147, 16.993], [-4.584, -3.57, 17.36], [-1.743, -0.01, 19.014], [-6.944, -2.709, 19.382], [-4.298, -1.366, 19.226], [-2.8, -3.795, 19.478], [-4.164, 1.523, 19.51], [-5.455, -5.111, 19.667], [-4.915, -3.067, 21.62], [-2.356, -1.786, 21.512], [-3.671, 3.468, 21.695], [-2.304, 0.989, 21.769], [-3.718, -5.478, 22.229], [-4.91, -0.29, 21.925]]}}, {"contact_face": "(11-23)", "contact_strains_percent": [0.4, -5.7], "area_angstrom2": 46.1, "formula": "Au27Ge27Si30Sn5", "electron_barrier_eV": 0.86, "hole_barrier_eV": 0.17, "interface_energy_J_per_m2": 0.21, "k_mesh": [6, 4, 1], "largest_force_eV_per_angstrom": 0.08, "relaxation_settled": true, "thickest_mixed_layer_angstrom": 0.0, "contact_atoms": 32, "contact_atoms_over_3.6_angstrom_from_the_semiconductors": 20, "structure_from_the_learned_potential": {"lattice_angstrom": [[3.921, 3.921, 0.0], [-7.841, 3.921, 0.0], [2.008, -0.034, 40.153]], "species": ["Au", "Au", "Au", "Sn", "Sn", "Au", "Au", "Au", "Au", "Au", "Au", "Si", "Si", "Si", "Ge", "Ge", "Ge", "Si", "Si", "Si", "Ge", "Ge", "Ge", "Si", "Si", "Si", "Ge", "Ge", "Ge", "Si", "Si", "Si", "Ge", "Ge", "Ge", "Si", "Si", "Si", "Ge", "Ge", "Ge", "Si", "Si", "Si", "Ge", "Ge", "Ge", "Si", "Si", "Si", "Ge", "Ge", "Ge", "Si", "Si", "Si", "Ge", "Ge", "Ge", "Si", "Si", "Si", "Ge", "Ge", "Ge", "Si", "Si", "Si", "Au", "Au", "Au", "Au", "Au", "Au", "Au", "Au", "Sn", "Au", "Sn", "Au", "Au", "Au", "Au", "Au", "Sn", "Au", "Au", "Au", "Au"], "cartesian_positions_angstrom": [[-0.803, 3.673, -16.484], [-2.098, 6.5, -16.267], [-5.826, 5.584, -16.182], [-0.668, 0.366, -15.917], [-3.505, 3.851, -15.782], [-0.145, 5.472, -14.402], [0.168, 2.381, -14.202], [-3.84, 6.073, -14.033], [-5.858, 4.193, -13.303], [2.036, 4.284, -13.182], [-2.097, 3.633, -13.19], [-0.029, 3.922, -11.923], [-3.843, 7.787, -11.852], [-4.003, 3.972, -11.797], [0.031, 1.959, -10.463], [-0.047, 5.874, -10.454], [-3.905, 5.89, -10.358], [-1.964, 1.959, -9.091], [1.951, 1.982, -9.02], [-1.949, 5.874, -8.995], [1.956, 3.944, -7.642], [-1.961, 3.896, -7.641], [-5.877, 3.932, -7.627], [-3.917, 3.919, -6.24], [-0.004, 0.005, -6.246], [-0.003, 3.92, -6.247], [-3.921, 5.881, -4.852], [0.0, 1.96, -4.852], [-3.921, 1.96, -4.852], [-1.96, 1.96, -3.465], [-1.96, 5.881, -3.465], [1.96, 1.96, -3.465], [-1.96, 3.921, -2.079], [-5.881, 3.921, -2.079], [1.96, 3.921, -2.079], [0.0, 0.0, -0.693], [0.0, 3.921, -0.693], [-3.921, 3.921, -0.693], [0.0, 1.96, 0.693], [-3.921, 1.96, 0.693], [-3.921, 5.881, 0.693], [-1.96, 5.881, 2.079], [1.96, 1.96, 2.079], [-1.96, 1.96, 2.079], [-5.881, 3.921, 3.465], [1.96, 3.921, 3.465], [-1.96, 3.921, 3.465], [0.0, 3.921, 4.852], [-3.921, 3.921, 4.852], [0.0, 0.0, 4.852], [-3.919, 1.958, 6.244], [-3.921, 5.88, 6.245], [-0.003, 1.958, 6.246], [1.958, 1.955, 7.638], [-1.958, 5.879, 7.637], [-1.963, 1.954, 7.642], [-5.876, 3.915, 9.035], [-1.962, 3.917, 9.032], [1.952, 3.912, 9.037], [-3.922, 7.831, 10.421], [-0.011, 3.915, 10.437], [-3.917, 3.913, 10.436], [-0.006, 1.943, 11.816], [0.002, 5.874, 11.834], [-3.916, 5.877, 11.822], [1.953, 1.972, 13.204], [-1.956, 1.912, 13.233], [-1.959, 5.9, 13.231], [-5.92, 3.953, 14.593], [-1.89, 3.907, 14.545], [1.923, 3.881, 14.629], [-1.975, 5.844, 16.517], [-1.881, 1.964, 16.513], [-5.921, 5.877, 16.677], [-3.917, 7.786, 16.781], [0.04, 3.983, 16.877], [-3.944, 3.878, 16.985], [-1.937, 3.51, 19.001], [-0.79, 0.934, 19.24], [-3.281, 6.1, 19.13], [-5.64, 4.535, 19.292], [-0.355, 5.862, 19.226], [0.974, 3.173, 19.436], [-4.87, 6.853, 21.587], [-3.622, 4.183, 21.37], [-2.293, 1.657, 21.658], [-0.747, 4.069, 21.61], [0.587, 1.457, 21.818], [-2.039, 6.642, 21.775]]}, "structure_relaxed_in_r2scan": {"lattice_angstrom": [[3.921, 3.921, 0.0], [-7.841, 3.921, 0.0], [2.019, 0.009, 40.133]], "species": ["Au", "Au", "Au", "Sn", "Sn", "Au", "Au", "Au", "Au", "Au", "Au", "Si", "Si", "Si", "Ge", "Ge", "Ge", "Si", "Si", "Si", "Ge", "Ge", "Ge", "Si", "Si", "Si", "Ge", "Ge", "Ge", "Si", "Si", "Si", "Ge", "Ge", "Ge", "Si", "Si", "Si", "Ge", "Ge", "Ge", "Si", "Si", "Si", "Ge", "Ge", "Ge", "Si", "Si", "Si", "Ge", "Ge", "Ge", "Si", "Si", "Si", "Ge", "Ge", "Ge", "Si", "Si", "Si", "Ge", "Ge", "Ge", "Si", "Si", "Si", "Au", "Au", "Au", "Au", "Au", "Au", "Au", "Au", "Sn", "Au", "Sn", "Au", "Au", "Au", "Au", "Au", "Sn", "Au", "Au", "Au", "Au"], "cartesian_positions_angstrom": [[-0.814, 3.64, -16.51], [-2.081, 6.535, -16.226], [-5.806, 5.626, -16.166], [-0.608, 0.363, -15.884], [-3.486, 3.87, -15.739], [-0.131, 5.465, -14.449], [0.19, 2.422, -14.217], [-3.87, 6.061, -14.004], [-5.872, 4.177, -13.214], [2.029, 4.294, -13.154], [-2.083, 3.668, -13.166], [-0.029, 3.921, -11.876], [-3.879, 7.777, -11.804], [-3.977, 3.963, -11.759], [0.028, 1.959, -10.452], [-0.046, 5.868, -10.439], [-3.914, 5.883, -10.346], [-1.965, 1.957, -9.071], [1.95, 1.97, -8.999], [-1.953, 5.871, -8.982], [1.954, 3.939, -7.639], [-1.961, 3.896, -7.635], [-5.881, 3.924, -7.618], [-3.916, 3.919, -6.238], [-0.007, 0.002, -6.241], [-0.002, 3.92, -6.242], [-3.921, 5.881, -4.852], [0.0, 1.96, -4.852], [-3.921, 1.96, -4.852], [-1.96, 1.96, -3.465], [-1.96, 5.881, -3.465], [1.96, 1.96, -3.465], [-1.96, 3.921, -2.079], [-5.881, 3.921, -2.079], [1.96, 3.921, -2.079], [0.0, 0.0, -0.693], [0.0, 3.921, -0.693], [-3.921, 3.921, -0.693], [0.0, 1.96, 0.693], [-3.921, 1.96, 0.693], [-3.921, 5.881, 0.693], [-1.96, 5.881, 2.079], [1.96, 1.96, 2.079], [-1.96, 1.96, 2.079], [-5.881, 3.921, 3.465], [1.96, 3.921, 3.465], [-1.96, 3.921, 3.465], [0.0, 3.921, 4.852], [-3.921, 3.921, 4.852], [0.0, 0.0, 4.852], [-3.918, 1.959, 6.24], [-3.92, 5.882, 6.241], [-0.001, 1.96, 6.242], [1.96, 1.96, 7.631], [-1.958, 5.88, 7.628], [-1.96, 1.958, 7.634], [-5.874, 3.917, 9.016], [-1.962, 3.922, 9.016], [1.959, 3.917, 9.024], [-3.912, 7.835, 10.397], [-0.007, 3.921, 10.406], [-3.917, 3.92, 10.41], [-0.001, 1.952, 11.779], [0.006, 5.882, 11.798], [-3.917, 5.883, 11.796], [1.954, 1.993, 13.154], [-1.949, 1.912, 13.167], [-1.955, 5.885, 13.176], [-5.938, 3.954, 14.527], [-1.856, 3.892, 14.509], [1.906, 3.904, 14.599], [-1.996, 5.85, 16.444], [-1.908, 1.974, 16.535], [-5.912, 5.887, 16.597], [-3.933, 7.811, 16.756], [0.039, 3.987, 16.926], [-3.943, 3.872, 17.011], [-1.889, 3.41, 19.033], [-0.703, 0.842, 19.284], [-3.228, 6.035, 19.086], [-5.65, 4.583, 19.221], [-0.365, 5.863, 19.27], [0.944, 3.232, 19.546], [-4.863, 6.796, 21.572], [-3.639, 4.179, 21.329], [-2.283, 1.644, 21.643], [-0.815, 4.118, 21.659], [0.549, 1.469, 21.878], [-2.05, 6.687, 21.776]]}}, {"contact_face": "(10-11)", "contact_strains_percent": [5.3, -6.4], "area_angstrom2": 76.9, "formula": "Au45Ge45Si50Sn10", "electron_barrier_eV": 0.85, "hole_barrier_eV": 0.19, "interface_energy_J_per_m2": 0.33, "rough_electron_barriers_at_the_semiconductors_upper_and_lower_faces_from_the_field_in_its_middle_eV": [0.94, 0.76], "k_mesh": [6, 2, 1], "largest_force_eV_per_angstrom": 0.033, "relaxation_settled": true, "thickest_mixed_layer_angstrom": 3.7, "contact_atoms": 55, "contact_atoms_over_3.6_angstrom_from_the_semiconductors": 32, "structure_from_the_learned_potential": {"lattice_angstrom": [[3.921, 3.921, 0.0], [-11.762, 7.841, 0.0], [0.324, -3.41, 40.838]], "species": ["Au", "Sn", "Sn", "Sn", "Si", "Au", "Au", "Sn", "Au", "Au", "Au", "Au", "Au", "Au", "Si", "Si", "Si", "Au", "Si", "Ge", "Ge", "Ge", "Ge", "Ge", "Si", "Si", "Si", "Si", "Si", "Ge", "Ge", "Ge", "Ge", "Ge", "Si", "Si", "Si", "Si", "Si", "Ge", "Ge", "Ge", "Ge", "Ge", "Si", "Si", "Si", "Si", "Si", "Ge", "Ge", "Ge", "Ge", "Ge", "Si", "Si", "Si", "Si", "Si", "Ge", "Ge", "Ge", "Ge", "Ge", "Si", "Si", "Si", "Si", "Si", "Ge", "Ge", "Ge", "Ge", "Ge", "Si", "Si", "Si", "Si", "Si", "Ge", "Ge", "Ge", "Ge", "Ge", "Si", "Si", "Si", "Si", "Si", "Ge", "Ge", "Ge", "Ge", "Ge", "Si", "Si", "Si", "Si", "Si", "Ge", "Ge", "Ge", "Ge", "Ge", "Si", "Si", "Si", "Si", "Si", "Au", "Au", "Au", "Au", "Au", "Au", "Au", "Au", "Sn", "Sn", "Sn", "Au", "Au", "Au", "Au", "Au", "Au", "Au", "Au", "Au", "Au", "Au", "Au", "Au", "Au", "Au", "Sn", "Sn", "Sn", "Au", "Au", "Au", "Au", "Au", "Au", "Au", "Au", "Au", "Au", "Au", "Au"], "cartesian_positions_angstrom": [[-8.267, 6.706, -16.713], [-2.505, 5.296, -15.958], [2.826, 4.487, -16.13], [-6.076, 5.267, -15.475], [-6.3, 9.87, -15.383], [-4.127, 7.04, -14.52], [-8.314, 10.321, -14.105], [-3.729, 2.551, -14.524], [0.983, 3.894, -14.086], [-8.768, 7.402, -14.078], [-1.734, 3.99, -13.234], [-1.904, 7.648, -13.047], [-6.162, 8.449, -13.221], [2.59, 3.86, -11.781], [-3.768, 3.917, -11.862], [0.152, 3.906, -11.721], [-4.093, 7.868, -11.99], [-10.436, 7.888, -11.938], [-8.009, 7.892, -11.744], [-0.001, 1.879, -10.438], [-3.936, 5.93, -10.517], [0.034, 5.919, -10.393], [-7.82, 5.855, -10.473], [-7.842, 9.856, -10.381], [-1.981, 5.922, -9.081], [-1.943, 1.95, -8.998], [-5.868, 5.86, -9.072], [1.945, 1.966, -8.995], [-5.844, 9.817, -9.038], [-1.957, 3.953, -7.662], [-1.958, 7.846, -7.645], [1.946, 3.922, -7.6], [-5.881, 7.829, -7.667], [-9.785, 7.835, -7.618], [0.004, -0.004, -6.24], [-3.925, 7.842, -6.255], [-7.827, 7.839, -6.244], [-0.017, 3.93, -6.237], [-3.914, 3.923, -6.254], [0.0, 1.96, -4.852], [-7.841, 5.881, -4.852], [-7.841, 9.802, -4.852], [0.0, 5.881, -4.852], [-3.921, 5.881, -4.852], [-5.881, 9.802, -3.465], [-1.96, 5.881, -3.465], [-5.881, 5.881, -3.465], [1.96, 1.96, -3.465], [-1.96, 1.96, -3.465], [-9.802, 7.841, -2.079], [-5.881, 3.921, -2.079], [-5.881, 7.841, -2.079], [1.96, 3.921, -2.079], [-1.96, 3.921, -2.079], [-3.921, 7.841, -0.693], [0.0, 3.921, -0.693], [-3.921, 3.921, -0.693], [-7.841, 7.841, -0.693], [0.0, 0.0, -0.693], [-7.841, 5.881, 0.693], [0.0, 5.881, 0.693], [-3.921, 5.881, 0.693], [-7.841, 9.802, 0.693], [0.0, 1.96, 0.693], [-1.96, 5.881, 2.079], [1.96, 1.96, 2.079], [-1.96, 1.96, 2.079], [-5.881, 5.881, 2.079], [-5.881, 9.802, 2.079], [-5.881, 3.921, 3.465], [1.96, 3.921, 3.465], [-1.96, 3.921, 3.465], [-5.881, 7.841, 3.465], [-9.802, 7.841, 3.465], [0.0, 3.921, 4.852], [-7.841, 7.841, 4.852], [0.0, 0.0, 4.852], [-3.921, 3.921, 4.852], [-3.921, 7.841, 4.852], [0.021, 5.886, 6.241], [-7.863, 9.805, 6.246], [0.021, 1.952, 6.245], [-3.921, 5.88, 6.241], [-7.861, 5.875, 6.243], [-1.946, 5.898, 7.616], [-5.896, 5.865, 7.621], [-1.93, 1.95, 7.633], [-5.913, 9.801, 7.634], [-9.802, 9.79, 7.676], [-1.886, 3.934, 8.984], [-5.952, 7.823, 8.997], [-1.963, 7.839, 9.032], [1.962, 3.928, 9.061], [-9.805, 7.811, 9.072], [-3.838, 3.928, 10.339], [-4.002, 7.84, 10.358], [-7.849, 11.744, 10.462], [0.008, 3.979, 10.482], [-7.849, 7.753, 10.495], [-3.923, 5.876, 11.7], [-0.012, 1.976, 11.82], [-7.854, 9.748, 11.829], [0.056, 5.992, 11.862], [-7.871, 5.756, 11.907], [-2.01, 6.577, 13.018], [-5.791, 5.209, 13.118], [-9.82, 9.781, 13.198], [-1.902, 2.174, 13.294], [-5.956, 9.578, 13.3], [-5.906, 7.395, 14.3], [-1.872, 4.414, 14.203], [2.008, 3.953, 14.459], [-9.981, 7.758, 14.484], [-5.003, 5.122, 15.547], [-2.73, 6.773, 15.375], [-1.473, 2.286, 15.884], [-6.519, 9.486, 16.041], [-9.268, 9.715, 16.321], [-3.9, 8.868, 16.745], [-3.748, 3.341, 17.318], [-1.227, 4.92, 16.992], [-11.529, 8.213, 17.124], [-6.319, 7.128, 17.579], [-3.68, 6.234, 18.052], [-9.082, 7.239, 18.196], [1.354, 4.12, 17.53], [-7.417, 9.549, 18.785], [-1.125, 2.667, 18.694], [-5.95, 4.628, 18.986], [-10.25, 9.664, 19.33], [-3.325, 3.93, 20.068], [-4.805, 8.582, 19.632], [3.194, 4.106, 19.995], [-1.346, 5.848, 19.668], [-7.187, 7.045, 20.471], [-9.946, 7.044, 21.214], [0.455, 4.06, 20.851], [-4.565, 6.187, 21.251], [-8.408, 9.441, 21.508], [-1.644, 2.307, 21.691], [-2.872, 8.366, 21.749], [-6.044, 8.507, 22.7], [0.869, 1.424, 22.856], [-0.674, 6.41, 22.338], [2.534, 3.737, 23.178], [-2.817, 4.666, 22.884], [-7.777, 6.32, 23.753], [-0.268, 3.901, 23.805], [-5.36, 4.5, 24.156], [-6.633, 10.729, 24.389]]}, "structure_relaxed_in_r2scan": {"lattice_angstrom": [[3.921, 3.921, 0.0], [-11.762, 7.841, 0.0], [0.264, -3.638, 40.856]], "species": ["Au", "Sn", "Sn", "Sn", "Si", "Au", "Au", "Sn", "Au", "Au", "Au", "Au", "Au", "Au", "Si", "Si", "Si", "Au", "Si", "Ge", "Ge", "Ge", "Ge", "Ge", "Si", "Si", "Si", "Si", "Si", "Ge", "Ge", "Ge", "Ge", "Ge", "Si", "Si", "Si", "Si", "Si", "Ge", "Ge", "Ge", "Ge", "Ge", "Si", "Si", "Si", "Si", "Si", "Ge", "Ge", "Ge", "Ge", "Ge", "Si", "Si", "Si", "Si", "Si", "Ge", "Ge", "Ge", "Ge", "Ge", "Si", "Si", "Si", "Si", "Si", "Ge", "Ge", "Ge", "Ge", "Ge", "Si", "Si", "Si", "Si", "Si", "Ge", "Ge", "Ge", "Ge", "Ge", "Si", "Si", "Si", "Si", "Si", "Ge", "Ge", "Ge", "Ge", "Ge", "Si", "Si", "Si", "Si", "Si", "Ge", "Ge", "Ge", "Ge", "Ge", "Si", "Si", "Si", "Si", "Si", "Au", "Au", "Au", "Au", "Au", "Au", "Au", "Au", "Sn", "Sn", "Sn", "Au", "Au", "Au", "Au", "Au", "Au", "Au", "Au", "Au", "Au", "Au", "Au", "Au", "Au", "Au", "Sn", "Sn", "Sn", "Au", "Au", "Au", "Au", "Au", "Au", "Au", "Au", "Au", "Au", "Au", "Au"], "cartesian_positions_angstrom": [[-8.306, 7.043, -16.669], [-2.522, 5.307, -15.761], [2.795, 4.526, -16.092], [-6.206, 5.377, -15.491], [-6.236, 9.867, -15.438], [-4.173, 7.098, -14.512], [-8.296, 10.293, -14.17], [-3.697, 2.535, -14.594], [1.008, 3.872, -14.029], [-8.78, 7.403, -14.011], [-1.754, 3.999, -13.236], [-1.902, 7.625, -13.043], [-6.175, 8.554, -13.19], [2.596, 3.767, -11.758], [-3.775, 3.882, -11.856], [0.103, 3.848, -11.711], [-4.122, 7.853, -11.994], [-10.431, 7.867, -11.869], [-7.98, 7.872, -11.714], [0.019, 1.844, -10.397], [-3.942, 5.911, -10.528], [0.046, 5.878, -10.396], [-7.817, 5.828, -10.462], [-7.86, 9.818, -10.328], [-1.977, 5.906, -9.088], [-1.941, 1.931, -8.986], [-5.866, 5.838, -9.065], [1.939, 1.958, -8.942], [-5.845, 9.808, -9.024], [-1.958, 3.946, -7.662], [-1.957, 7.829, -7.641], [1.943, 3.923, -7.575], [-5.88, 7.813, -7.662], [-9.78, 7.817, -7.594], [0.004, -0.006, -6.227], [-3.922, 7.839, -6.255], [-7.82, 7.837, -6.235], [-0.023, 3.929, -6.23], [-3.915, 3.918, -6.254], [0.0, 1.96, -4.852], [-7.841, 5.881, -4.852], [-7.841, 9.802, -4.852], [0.0, 5.881, -4.852], [-3.921, 5.881, -4.852], [-5.881, 9.802, -3.465], [-1.96, 5.881, -3.465], [-5.881, 5.881, -3.465], [1.96, 1.96, -3.465], [-1.96, 1.96, -3.465], [-9.802, 7.841, -2.079], [-5.881, 3.921, -2.079], [-5.881, 7.841, -2.079], [1.96, 3.921, -2.079], [-1.96, 3.921, -2.079], [-3.921, 7.841, -0.693], [0.0, 3.921, -0.693], [-3.921, 3.921, -0.693], [-7.841, 7.841, -0.693], [0.0, 0.0, -0.693], [-7.841, 5.881, 0.693], [0.0, 5.881, 0.693], [-3.921, 5.881, 0.693], [-7.841, 9.802, 0.693], [0.0, 1.96, 0.693], [-1.96, 5.881, 2.079], [1.96, 1.96, 2.079], [-1.96, 1.96, 2.079], [-5.881, 5.881, 2.079], [-5.881, 9.802, 2.079], [-5.881, 3.921, 3.465], [1.96, 3.921, 3.465], [-1.96, 3.921, 3.465], [-5.881, 7.841, 3.465], [-9.802, 7.841, 3.465], [0.0, 3.921, 4.852], [-7.841, 7.841, 4.852], [0.0, 0.0, 4.852], [-3.921, 3.921, 4.852], [-3.921, 7.841, 4.852], [0.017, 5.888, 6.24], [-7.86, 9.807, 6.242], [0.019, 1.952, 6.242], [-3.918, 5.88, 6.241], [-7.854, 5.876, 6.242], [-1.946, 5.903, 7.618], [-5.889, 5.867, 7.62], [-1.932, 1.952, 7.626], [-5.907, 9.811, 7.623], [-9.802, 9.795, 7.667], [-1.89, 3.933, 8.974], [-5.938, 7.837, 8.977], [-1.96, 7.845, 9.041], [1.957, 3.931, 9.051], [-9.801, 7.818, 9.061], [-3.829, 3.929, 10.332], [-4.003, 7.854, 10.349], [-7.85, 11.749, 10.439], [0.006, 3.979, 10.461], [-7.834, 7.772, 10.457], [-3.912, 5.886, 11.685], [-0.023, 1.975, 11.8], [-7.852, 9.756, 11.805], [0.048, 5.984, 11.851], [-7.852, 5.794, 11.886], [-2.007, 6.595, 12.988], [-5.782, 5.232, 13.082], [-9.822, 9.776, 13.152], [-1.908, 2.128, 13.266], [-5.939, 9.66, 13.247], [-5.809, 7.469, 14.2], [-1.93, 4.388, 14.136], [2.059, 3.913, 14.456], [-10.107, 7.797, 14.489], [-5.064, 5.182, 15.51], [-2.712, 6.754, 15.347], [-1.47, 2.325, 15.852], [-6.429, 9.448, 16.031], [-9.164, 9.691, 16.321], [-3.822, 8.846, 16.79], [-3.779, 3.42, 17.283], [-1.185, 4.967, 16.916], [-11.505, 8.296, 17.054], [-6.3, 7.132, 17.681], [-3.669, 6.237, 18.06], [-9.056, 7.262, 18.098], [1.387, 4.123, 17.405], [-7.383, 9.582, 18.762], [-1.08, 2.747, 18.636], [-5.952, 4.546, 19.044], [-10.238, 9.713, 19.242], [-3.318, 3.896, 20.044], [-4.813, 8.64, 19.664], [3.215, 4.135, 19.878], [-1.294, 5.759, 19.635], [-7.258, 7.046, 20.509], [-9.976, 7.098, 21.232], [0.504, 4.003, 20.892], [-4.645, 6.194, 21.157], [-8.456, 9.513, 21.448], [-1.582, 2.308, 21.668], [-2.902, 8.338, 21.822], [-6.122, 8.538, 22.672], [0.868, 1.419, 22.96], [-0.534, 6.361, 22.28], [2.438, 3.79, 23.138], [-2.827, 4.828, 22.76], [-7.819, 6.301, 23.718], [-0.421, 3.855, 23.866], [-5.284, 4.32, 24.118], [-6.843, 10.658, 24.394]]}}, {"contact_face": "(10-11)", "contact_strains_percent": [5.3, -6.4], "area_angstrom2": 76.9, "formula": "Au43Ge45Si45Sn9", "electron_barrier_eV": 0.89, "hole_barrier_eV": 0.14, "interface_energy_J_per_m2": 0.32, "k_mesh": [6, 2, 1], "largest_force_eV_per_angstrom": 0.059, "relaxation_settled": true, "thickest_mixed_layer_angstrom": 0.0, "contact_atoms": 52, "contact_atoms_over_3.6_angstrom_from_the_semiconductors": 34, "structure_from_the_learned_potential": {"lattice_angstrom": [[-3.921, 3.921, 0.0], [-11.762, -7.841, 0.0], [-2.614, 0.416, 38.836]], "species": ["Au", "Au", "Au", "Au", "Au", "Au", "Sn", "Sn", "Sn", "Au", "Au", "Au", "Au", "Au", "Si", "Si", "Si", "Si", "Si", "Ge", "Ge", "Ge", "Ge", "Ge", "Si", "Si", "Si", "Si", "Si", "Ge", "Ge", "Ge", "Ge", "Ge", "Si", "Si", "Si", "Si", "Si", "Ge", "Ge", "Ge", "Ge", "Ge", "Si", "Si", "Si", "Si", "Si", "Ge", "Ge", "Ge", "Ge", "Ge", "Si", "Si", "Si", "Si", "Si", "Ge", "Ge", "Ge", "Ge", "Ge", "Si", "Si", "Si", "Si", "Si", "Ge", "Ge", "Ge", "Ge", "Ge", "Si", "Si", "Si", "Si", "Si", "Ge", "Ge", "Ge", "Ge", "Ge", "Si", "Si", "Si", "Si", "Si", "Ge", "Ge", "Ge", "Ge", "Ge", "Si", "Si", "Si", "Si", "Si", "Ge", "Ge", "Ge", "Ge", "Ge", "Au", "Au", "Au", "Au", "Au", "Au", "Au", "Au", "Sn", "Sn", "Sn", "Au", "Au", "Au", "Au", "Au", "Au", "Au", "Au", "Au", "Au", "Au", "Au", "Au", "Au", "Au", "Sn", "Sn", "Sn", "Au", "Au", "Au", "Au", "Au", "Au", "Au", "Au", "Au"], "cartesian_positions_angstrom": [[-6.476, -3.392, -16.256], [-11.927, -4.841, -15.998], [-5.441, 1.962, -15.556], [-8.959, -1.873, -15.816], [-9.419, -6.237, -16.02], [-4.026, -0.622, -14.89], [-8.155, 0.575, -14.638], [-2.514, 1.786, -15.223], [-8.514, -4.23, -14.481], [-10.964, -2.958, -14.128], [-1.891, -0.146, -13.148], [-6.01, -0.043, -13.046], [-6.331, -3.98, -12.807], [-13.34, -3.865, -13.068], [-3.908, -0.058, -11.865], [-15.476, -3.92, -11.976], [-8.057, -0.009, -11.762], [-11.097, -3.821, -11.791], [-8.508, -3.933, -11.591], [-11.653, -5.88, -10.54], [-3.944, -1.962, -10.403], [-3.883, 1.967, -10.531], [-7.941, -1.944, -10.35], [-11.755, -1.973, -10.342], [-13.664, -5.87, -9.148], [-5.843, 1.968, -9.09], [-5.913, -1.952, -9.029], [-9.809, -5.953, -9.001], [-9.841, -1.886, -8.917], [-1.933, 0.017, -7.703], [-5.872, 0.026, -7.659], [-9.818, -3.938, -7.638], [-13.721, -3.983, -7.633], [-5.893, -3.859, -7.564], [-11.766, -3.93, -6.24], [-7.872, -3.913, -6.227], [-7.82, 0.015, -6.236], [-3.898, 0.004, -6.274], [-11.768, -7.852, -6.255], [-11.762, -1.96, -4.852], [-7.841, -1.96, -4.852], [-3.921, -1.96, -4.852], [-3.921, 1.96, -4.852], [-11.762, -5.881, -4.852], [-9.802, -5.881, -3.465], [-9.802, -1.96, -3.465], [-5.881, -1.96, -3.465], [-5.881, 1.96, -3.465], [-13.722, -5.881, -3.465], [-9.802, -3.921, -2.079], [-5.881, -3.921, -2.079], [-5.881, 0.0, -2.079], [-1.96, 0.0, -2.079], [-13.722, -3.921, -2.079], [-11.762, -3.921, -0.693], [-7.841, -3.921, -0.693], [-7.841, 0.0, -0.693], [-3.921, 0.0, -0.693], [-11.762, -7.841, -0.693], [-11.762, -1.96, 0.693], [-7.841, -1.96, 0.693], [-3.921, -1.96, 0.693], [-3.921, 1.96, 0.693], [-11.762, -5.881, 0.693], [-9.802, -5.881, 2.079], [-9.802, -1.96, 2.079], [-5.881, -1.96, 2.079], [-5.881, 1.96, 2.079], [-13.722, -5.881, 2.079], [-9.802, -3.921, 3.465], [-5.881, -3.921, 3.465], [-5.881, 0.0, 3.465], [-1.96, 0.0, 3.465], [-13.722, -3.921, 3.465], [-11.762, -3.921, 4.852], [-7.841, -3.921, 4.852], [-7.841, 0.0, 4.852], [-3.921, 0.0, 4.852], [-11.762, -7.841, 4.852], [-11.763, -1.962, 6.265], [-7.846, -1.973, 6.24], [-3.911, -1.966, 6.238], [-3.932, 1.966, 6.236], [-11.754, -5.872, 6.242], [-13.729, -5.83, 7.607], [-5.877, -2.014, 7.61], [-5.881, 1.964, 7.647], [-9.812, -5.889, 7.668], [-9.791, -1.97, 7.661], [-1.959, 0.07, 8.973], [-5.876, -0.066, 8.968], [-9.808, -3.929, 9.06], [-13.767, -3.928, 9.086], [-9.754, -0.015, 9.071], [-3.92, 0.0, 10.341], [-11.786, -3.939, 10.457], [-7.82, -3.958, 10.429], [-0.086, 0.023, 10.48], [-7.754, -0.019, 10.465], [-3.389, -1.904, 11.72], [-4.449, 1.91, 11.703], [-11.802, -1.981, 11.843], [-11.87, -5.859, 11.898], [-7.704, -2.017, 11.817], [-2.275, 1.996, 13.104], [-5.559, -2.002, 13.056], [-9.849, -5.798, 13.37], [-9.732, -2.136, 13.244], [-3.275, -1.119, 14.257], [-4.712, 1.356, 14.178], [-12.04, -5.296, 14.937], [-7.558, -2.434, 14.883], [-11.525, -1.248, 15.112], [-6.853, 0.185, 15.519], [-1.416, 0.128, 15.813], [-2.927, 2.769, 15.996], [-10.066, -3.568, 15.935], [-5.161, -2.164, 16.344], [-4.336, 0.488, 16.892], [-9.061, -1.013, 16.925], [-9.773, -6.436, 16.243], [-7.408, -3.288, 17.68], [-12.45, -4.736, 17.704], [-6.704, 2.044, 17.806], [-11.412, -2.194, 18.142], [-1.926, 0.668, 18.502], [-6.53, -0.626, 18.596], [-9.791, -4.564, 18.689], [-4.358, 2.102, 19.316], [-4.957, -2.963, 19.328], [-8.977, -1.931, 19.78], [-14.806, -3.233, 18.809], [-4.075, -0.456, 20.407], [-7.413, -4.337, 20.426], [-13.504, -5.136, 20.398], [-6.398, 1.136, 21.182], [-6.556, -1.698, 21.41], [-11.26, -3.592, 20.919], [-1.399, -0.047, 21.315], [-9.757, -6.091, 21.19], [-2.515, 0.763, 23.899], [-8.942, -0.132, 22.234]]}, "structure_relaxed_in_r2scan": {"lattice_angstrom": [[-3.921, 3.921, 0.0], [-11.762, -7.841, 0.0], [-2.638, 0.429, 38.788]], "species": ["Au", "Au", "Au", "Au", "Au", "Au", "Sn", "Sn", "Sn", "Au", "Au", "Au", "Au", "Au", "Si", "Si", "Si", "Si", "Si", "Ge", "Ge", "Ge", "Ge", "Ge", "Si", "Si", "Si", "Si", "Si", "Ge", "Ge", "Ge", "Ge", "Ge", "Si", "Si", "Si", "Si", "Si", "Ge", "Ge", "Ge", "Ge", "Ge", "Si", "Si", "Si", "Si", "Si", "Ge", "Ge", "Ge", "Ge", "Ge", "Si", "Si", "Si", "Si", "Si", "Ge", "Ge", "Ge", "Ge", "Ge", "Si", "Si", "Si", "Si", "Si", "Ge", "Ge", "Ge", "Ge", "Ge", "Si", "Si", "Si", "Si", "Si", "Ge", "Ge", "Ge", "Ge", "Ge", "Si", "Si", "Si", "Si", "Si", "Ge", "Ge", "Ge", "Ge", "Ge", "Si", "Si", "Si", "Si", "Si", "Ge", "Ge", "Ge", "Ge", "Ge", "Au", "Au", "Au", "Au", "Au", "Au", "Au", "Au", "Sn", "Sn", "Sn", "Au", "Au", "Au", "Au", "Au", "Au", "Au", "Au", "Au", "Au", "Au", "Au", "Au", "Au", "Au", "Sn", "Sn", "Sn", "Au", "Au", "Au", "Au", "Au", "Au", "Au", "Au", "Au"], "cartesian_positions_angstrom": [[-6.488, -3.429, -16.135], [-11.95, -4.862, -16.025], [-5.456, 1.958, -15.535], [-8.978, -1.91, -15.803], [-9.431, -6.219, -15.99], [-4.04, -0.616, -14.9], [-8.108, 0.562, -14.666], [-2.502, 1.768, -15.231], [-8.548, -4.239, -14.415], [-11.037, -2.958, -14.137], [-1.931, -0.165, -13.124], [-5.968, -0.021, -13.031], [-6.267, -3.942, -12.777], [-13.411, -3.816, -13.02], [-3.902, -0.049, -11.787], [-15.531, -3.919, -11.917], [-8.003, -0.005, -11.725], [-11.134, -3.831, -11.795], [-8.505, -3.946, -11.587], [-11.667, -5.865, -10.524], [-3.943, -1.968, -10.376], [-3.882, 1.975, -10.485], [-7.92, -1.959, -10.356], [-11.749, -1.984, -10.349], [-13.66, -5.868, -9.11], [-5.848, 1.966, -9.063], [-5.916, -1.962, -9.009], [-9.803, -5.955, -8.998], [-9.834, -1.889, -8.928], [-1.934, 0.015, -7.685], [-5.878, 0.017, -7.65], [-9.81, -3.936, -7.649], [-13.724, -3.971, -7.619], [-5.89, -3.873, -7.561], [-11.76, -3.93, -6.242], [-7.868, -3.916, -6.226], [-7.825, 0.012, -6.231], [-3.903, 0.004, -6.267], [-11.767, -7.85, -6.245], [-11.762, -1.96, -4.852], [-7.841, -1.96, -4.852], [-3.921, -1.96, -4.852], [-3.921, 1.96, -4.852], [-11.762, -5.881, -4.852], [-9.802, -5.881, -3.465], [-9.802, -1.96, -3.465], [-5.881, -1.96, -3.465], [-5.881, 1.96, -3.465], [-13.722, -5.881, -3.465], [-9.802, -3.921, -2.079], [-5.881, -3.921, -2.079], [-5.881, 0.0, -2.079], [-1.96, 0.0, -2.079], [-13.722, -3.921, -2.079], [-11.762, -3.921, -0.693], [-7.841, -3.921, -0.693], [-7.841, 0.0, -0.693], [-3.921, 0.0, -0.693], [-11.762, -7.841, -0.693], [-11.762, -1.96, 0.693], [-7.841, -1.96, 0.693], [-3.921, -1.96, 0.693], [-3.921, 1.96, 0.693], [-11.762, -5.881, 0.693], [-9.802, -5.881, 2.079], [-9.802, -1.96, 2.079], [-5.881, -1.96, 2.079], [-5.881, 1.96, 2.079], [-13.722, -5.881, 2.079], [-9.802, -3.921, 3.465], [-5.881, -3.921, 3.465], [-5.881, 0.0, 3.465], [-1.96, 0.0, 3.465], [-13.722, -3.921, 3.465], [-11.762, -3.921, 4.852], [-7.841, -3.921, 4.852], [-7.841, 0.0, 4.852], [-3.921, 0.0, 4.852], [-11.762, -7.841, 4.852], [-11.762, -1.961, 6.264], [-7.848, -1.971, 6.237], [-3.91, -1.965, 6.24], [-3.933, 1.964, 6.238], [-11.753, -5.873, 6.239], [-13.725, -5.845, 7.6], [-5.88, -2.004, 7.605], [-5.88, 1.959, 7.653], [-9.812, -5.892, 7.663], [-9.789, -1.965, 7.657], [-1.959, 0.065, 8.979], [-5.879, -0.067, 8.978], [-9.806, -3.928, 9.045], [-13.764, -3.937, 9.068], [-9.758, -0.004, 9.06], [-3.919, -0.002, 10.342], [-11.778, -3.948, 10.439], [-7.825, -3.955, 10.42], [-0.07, 0.003, 10.466], [-7.771, -0.002, 10.462], [-3.405, -1.9, 11.721], [-4.392, 1.905, 11.718], [-11.816, -1.986, 11.801], [-11.831, -5.874, 11.858], [-7.764, -2.005, 11.793], [-2.202, 1.925, 13.09], [-5.624, -1.955, 12.994], [-9.823, -5.788, 13.368], [-9.788, -2.227, 13.229], [-3.329, -1.183, 14.23], [-4.655, 1.416, 14.205], [-12.022, -5.368, 14.959], [-7.575, -2.401, 14.86], [-11.493, -1.199, 15.126], [-6.82, 0.198, 15.515], [-1.458, 0.066, 15.752], [-2.91, 2.797, 16.022], [-10.117, -3.567, 15.902], [-5.158, -2.161, 16.358], [-4.357, 0.485, 16.92], [-9.076, -1.008, 16.864], [-9.705, -6.416, 16.244], [-7.43, -3.28, 17.653], [-12.407, -4.704, 17.691], [-6.655, 2.058, 17.824], [-11.361, -2.183, 18.192], [-1.918, 0.715, 18.437], [-6.568, -0.624, 18.583], [-9.759, -4.578, 18.695], [-4.314, 2.146, 19.406], [-4.964, -2.959, 19.29], [-8.942, -1.918, 19.795], [-14.824, -3.245, 18.734], [-4.083, -0.455, 20.298], [-7.404, -4.297, 20.421], [-13.47, -5.108, 20.357], [-6.422, 1.175, 21.145], [-6.532, -1.669, 21.39], [-11.231, -3.576, 20.904], [-1.465, 0.001, 21.314], [-9.8, -6.122, 21.144], [-2.566, 0.757, 23.857], [-8.972, -0.148, 22.194]]}}], "notes_on_the_results": {"notes": ["at hole barriers under 0.13 eV the Fermi level is inside r²SCAN's own valence band, whose holes may hold the barrier up", "in 1 of its 4 cells the two crystals have mixed, so the interface isn't abrupt: the barrier there is that of the mixed layer found, and not of the contact's own crystal and face, and the interface energy includes the heat of that reaction, as far as this thin cell and short search let it go"]}, "run_times": ["structure search with the learned potential PET-MAD, 4 runs (89 to 150 atoms): 390 to 659 s each on 16 vCPUs (AMD EPYC, Intel Xeon).", "r²SCAN relaxation in our DFT code, 4 runs (89 to 150 atoms): 200 to 1,172 s each on 16 vCPUs (AMD EPYC, Intel Xeon).", "r²SCAN single point in our DFT code (89 atoms): 838 s on 16 vCPUs (AMD EPYC).", "r²SCAN single point in our DFT code, 3 runs (89 to 150 atoms): 135 to 430 s each on 16 vCPUs (AMD EPYC, Intel Xeon)."]}